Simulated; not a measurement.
{"subject": "a clean grain boundary", "material": "Cu (fcc)", "boundary": "Σ3 (11 11 -7)/(-1 -1 17)[1-10] asymmetric tilt boundary", "method": "Plane-wave PAW DFT in our DFT code, at 0 K, without vibrations or spin–orbit coupling. The cell is a periodic bicrystal of 171 atoms, with two equivalent boundaries about 18 Å apart. r²SCAN relaxed its atoms (to 0.01 eV/Å, from a shaken start in place of the program's test for saddles) and its third vector, with the other two held at r²SCAN's bulk lattice. The boundary's energy is the bicrystal's excess over the perfect crystal, on the same k-points in the plane. The work of separation is the energy to part one boundary into two faces in the same repeat, so it has no plastic work and no larger reconstruction. The faces are as the cut leaves them, and may keep part of the boundary. r²SCAN relaxed the faces on a coarser mesh, and their energy is on the bicrystal's. The values in PBEsol and RPBE are single points on r²SCAN's structures, scaled evenly to each method's own bulk volume. The bicrystal's mesh has 58 k-points, a Gaussian smearing of 0.15 eV is extrapolated to none, and the smooth cutoff's middle is 450 eV in r²SCAN, 450 eV in PBEsol and 450 eV in RPBE. The search for lower electronic states was on for these energies.", "search": "Potentials only proposed the structures. 13,962 trials, many with annealing, varied the grains' slide and the boundary's number of atoms, in one coincidence cell alone. Most ran on the learned potential NEP89, and the learned potential PET-MAD ranked the best. The first two searches, which were independent, ended on the same energy. r²SCAN relaxed 5 candidates, and this is the lowest that ended soundly, or the simplest within 0.003 J/m² plus 0.7% of it. The cut is the weakest that the potential found among 105 flat and wavy ones, with the two weakest compared in r²SCAN.", "lab_check": "This sort missed its lab check, of clean boundaries in metals. The median of three of our higher-energy boundaries stood for a polycrystal. The energies were measured hot, and ours are at 0 K. Works of separation are unchecked.", "our_tests": "These are of samples from all our crystals. Of 62 boundaries searched again, about three times as long and from other seeds, 4 fell by 3 to 5% in energy and no other by over 1%. In 30, grains 1.7 times as thick changed the energy by 1.3% on average (at most 6.5%), and the excess volume by 0.03 Å (10% of its mean). Relaxing 13 again, with no symmetry and the program's own tolerances and test for saddles, left 12 within 0.5%, while one grain of the other transformed. On six, VASP's r²SCAN was within 3% of our DFT code's in the work of separation, and in the energy within 4%, or 0.003 J/m² for a twin of 0.02.", "geometry": {"disorientation_deg": 60, "lower_grain's_directions": {"x": "[1-10]", "y": "[-7 -7 -22]"}, "r²SCAN_lattice_constants_A": [3.576, 3.576, 3.576], "in_series": ["the misorientation of the (111) twin, on other planes through [1-10], at 59.5° (the plane's inclination to (111))"]}, "boundary_energy_J_m2": {"r²SCAN": 0.658, "PBEsol": 0.68, "RPBE": 0.534}, "work_of_separation_J_m2": {"r²SCAN": 2.89, "PBEsol": 3.04, "RPBE": 2.02}, "agreement": "The methods agree on the sign of the boundary's energy, and span 22% of r²SCAN's value. The methods agree on the sign of the work of separation, and span 35% of r²SCAN's value.", "r²SCAN_plain_faces": {"about": "r²SCAN relaxed the perfect crystal's slab, 14 Å thick or more and in its smallest repeat, at the flat cut on this plane that the potential found weakest. Where the grains' planes differ, it's the mean of their two slabs. The work to those faces is the work of that cleaving less the boundary's energy.", "work_of_cleaving_the_perfect_crystal_J_m2": 3.5, "work_of_separation_to_those_faces_J_m2": 2.85}, "r²SCAN_form": {"about": "A bond joins atoms within 3.05 Å. An atom is disturbed if its nearest shells, of twelve or more atoms, lie, as a root mean square, over a tenth of the shortest bond from their places in either grain. A hole's radius is the distance from its middle to the nearest nucleus. Counts are for one boundary.", "excess_volume_A3_per_A2": 0.15, "repeat_in_coincidence_cells": 1, "repeat's_area_A2": 54.5, "the_boundary's_plane_is": "no mirror or glide plane", "disturbed_atoms_per_nm2": 40.3, "net_bonds_missing_per_nm2": 7.3, "bonds_cut_in_separation_per_nm2": 56.9, "shortest_distances_A": {"bicrystal": {"Cu–Cu": 2.38}, "bulk": {"Cu–Cu": 2.53}}, "roomiest_hole's_radius_A": {"bicrystal": 1.92, "bulk": 1.79}}, "r²SCAN_sites": {"about": "The 12 most disturbed of the boundary's unlike sites, and then the bulk's.", "columns": ["element", "height_over_the_boundary_A", "in_each_repeat", "bonds", "shortest_bond_A", "mean_bond_A", "voronoi_volume_A3", "bader_charge_e"], "rows": [["Cu", -1.17, 1, 11, 2.41, 2.52, 11.7, -0.02], ["Cu", 1.02, 1, 11, 2.42, 2.52, 11.9, 0.0], ["Cu", -1.33, 1, 11, 2.38, 2.52, 11.8, 0.0], ["Cu", -0.31, 1, 11, 2.43, 2.51, 11.7, 0.01], ["Cu", 1.78, 1, 11, 2.44, 2.52, 11.8, 0.0], ["Cu", 1.24, 1, 12, 2.42, 2.52, 11.1, -0.02], ["Cu", 1.78, 1, 11, 2.43, 2.5, 11.4, -0.02], ["Cu", 3.11, 1, 11, 2.43, 2.48, 11.3, -0.01], ["Cu", -3.35, 1, 11, 2.38, 2.52, 11.7, 0.0], ["Cu", -0.22, 1, 13, 2.49, 2.63, 12.3, 0.02], ["Cu", 3.17, 1, 11, 2.42, 2.51, 11.7, 0.0], ["Cu", -0.04, 1, 12, 2.42, 2.54, 11.4, -0.03], ["Cu", "bulk", null, 12, 2.53, 2.53, 11.4, 0.0]]}, "r²SCAN_other_forms": [{"repeat_in_coincidence_cells": 1, "boundary_energy_J_m2": 0.659, "excess_volume_A3_per_A2": 0.14}, {"repeat_in_coincidence_cells": 1, "boundary_energy_J_m2": 0.671, "excess_volume_A3_per_A2": 0.17}], "r²SCAN_structure": {"about": "The relaxed bicrystal, in Cartesian Å. One boundary lies at z = 18.08, and the other at about 0.", "cell": [[2.528, 0.0, 0.0], [-1.264, 21.565, 0.0], [0.0, -0.507, 36.152]], "atoms": ["Cu 0.63 15.26 0.06", "Cu 0.63 10.80 0.24", "Cu -0.63 13.02 0.33", "Cu 1.90 0.91 0.61", "Cu -0.63 20.26 0.93", "Cu 0.63 18.04 1.11", "Cu 1.90 8.88 1.18", "Cu 1.90 6.31 1.35", "Cu 1.90 3.87 1.42", "Cu -0.63 16.10 1.94", "Cu 0.63 13.95 2.26", "Cu 0.63 1.98 2.38", "Cu -0.63 11.74 2.44", "Cu 0.63 21.38 2.81", "Cu 0.63 9.72 3.07", "Cu -0.63 19.20 3.14", "Cu 1.90 7.56 3.37", "Cu 0.63 5.30 3.40", "Cu 0.63 17.16 3.74", "Cu 1.90 3.21 4.10", "Cu -0.63 15.01 4.17", "Cu 0.63 12.84 4.46", "Cu 0.63 1.01 4.64", "Cu -0.63 10.75 4.92", "Cu 0.63 20.38 5.06", "Cu 0.63 8.57 5.28", "Cu 1.90 6.36 5.51", "Cu -0.63 18.28 5.57", "Cu 0.63 4.26 5.97", "Cu 0.63 16.14 6.03", "Cu -0.63 13.97 6.41", "Cu 1.90 2.13 6.47", "Cu 0.63 11.84 6.80", "Cu 0.63 -0.04 6.93", "Cu 1.90 9.67 7.16", "Cu 0.63 19.40 7.43", "Cu 0.63 7.48 7.48", "Cu 1.90 5.34 7.87", "Cu -0.63 17.26 7.90", "Cu 0.63 15.11 8.31", "Cu 0.63 3.21 8.33", "Cu -0.63 12.96 8.70", "Cu 1.90 1.07 8.80", "Cu 0.63 10.78 9.05", "Cu -0.63 20.50 9.29", "Cu 1.90 8.61 9.40", "Cu 0.63 18.36 9.76", "Cu 0.63 6.46 9.78", "Cu 1.90 4.31 10.20", "Cu -0.63 16.22 10.22", "Cu 0.63 14.09 10.61", "Cu 0.63 2.17 10.66", "Cu -0.63 11.90 10.93", "Cu 1.90 0.04 11.16", "Cu 0.63 9.72 11.30", "Cu -0.63 19.44 11.63", "Cu 1.90 7.59 11.69", "Cu 0.63 5.43 12.06", "Cu 0.63 17.31 12.13", "Cu 1.90 3.29 12.52", "Cu -0.63 15.21 12.59", "Cu 0.63 12.99 12.81", "Cu 0.63 1.18 13.03", "Cu -0.63 10.81 13.18", "Cu 0.63 20.56 13.45", "Cu 0.63 8.72 13.64", "Cu 1.90 6.55 13.92", "Cu -0.63 18.35 13.99", "Cu 0.63 4.40 14.35", "Cu 0.63 16.26 14.70", "Cu -0.63 14.00 14.72", "Cu 1.90 2.36 14.95", "Cu 0.63 11.84 15.02", "Cu 0.63 0.19 15.28", "Cu 1.90 9.82 15.66", "Cu 0.63 19.59 15.71", "Cu 0.63 7.62 15.83", "Cu 1.90 5.47 16.15", "Cu -0.63 17.69 16.67", "Cu -0.63 15.25 16.75", "Cu -0.63 12.69 16.91", "Cu 0.63 3.53 16.98", "Cu 1.90 1.30 17.16", "Cu -0.63 20.66 17.49", "Cu 1.90 8.54 17.76", "Cu 0.63 10.76 17.85", "Cu 0.63 6.30 18.03", "Cu 0.63 13.97 18.51", "Cu 0.63 16.45 18.56", "Cu 0.63 18.91 18.70", "Cu 0.63 2.30 19.09", "Cu 1.90 4.54 19.30", "Cu 1.90 0.06 19.31", "Cu -0.63 12.27 19.81", "Cu 1.90 7.30 19.85", "Cu 1.90 9.80 19.86", "Cu -0.63 15.02 20.30", "Cu -0.63 17.51 20.46", "Cu -0.63 19.98 20.70", "Cu 0.63 0.96 21.18", "Cu 0.63 3.42 21.24", "Cu 0.63 5.84 21.34", "Cu 0.63 8.47 21.61", "Cu 0.63 10.99 21.68", "Cu 0.63 13.46 21.80", "Cu 0.63 16.05 22.16", "Cu 0.63 18.55 22.39", "Cu 0.63 21.03 22.68", "Cu 1.90 2.06 22.98", "Cu 1.90 4.55 23.12", "Cu 1.90 7.04 23.23", "Cu 1.90 9.60 23.43", "Cu -0.63 12.09 23.57", "Cu -0.63 14.57 23.76", "Cu -0.63 17.11 24.05", "Cu -0.63 19.62 24.32", "Cu 0.63 0.60 24.56", "Cu 0.63 3.17 24.82", "Cu 0.63 5.69 24.97", "Cu 0.63 8.18 25.12", "Cu 0.63 10.69 25.31", "Cu 0.63 13.18 25.48", "Cu 0.63 15.66 25.68", "Cu 0.63 18.20 25.95", "Cu 0.63 20.75 26.19", "Cu 1.90 1.73 26.42", "Cu 1.90 4.29 26.67", "Cu 1.90 6.80 26.86", "Cu 1.90 9.28 27.03", "Cu -0.63 11.78 27.22", "Cu -0.63 14.26 27.39", "Cu -0.63 16.77 27.58", "Cu -0.63 19.33 27.82", "Cu 0.63 0.31 28.06", "Cu 0.63 2.86 28.29", "Cu 0.63 5.39 28.56", "Cu 0.63 7.88 28.76", "Cu 0.63 10.37 28.93", "Cu 0.63 12.88 29.12", "Cu 0.63 15.37 29.27", "Cu 0.63 17.89 29.43", "Cu 0.63 20.46 29.69", "Cu 1.90 1.44 29.93", "Cu 1.90 3.95 30.19", "Cu 1.90 6.49 30.49", "Cu 1.90 8.97 30.67", "Cu -0.63 11.46 30.81", "Cu -0.63 14.02 31.01", "Cu -0.63 16.51 31.13", "Cu -0.63 19.00 31.27", "Cu 0.63 0.03 31.56", "Cu 0.63 2.51 31.85", "Cu 0.63 5.00 32.09", "Cu 0.63 7.60 32.45", "Cu 0.63 10.07 32.57", "Cu 0.63 12.59 32.64", "Cu 0.63 15.22 32.90", "Cu 0.63 17.64 33.00", "Cu 0.63 20.10 33.06", "Cu 1.90 1.08 33.54", "Cu 1.90 3.54 33.78", "Cu 1.90 6.04 33.95", "Cu -0.63 11.26 34.39", "Cu -0.63 13.76 34.39", "Cu 1.90 8.79 34.44", "Cu -0.63 21.00 34.93", "Cu -0.63 16.52 34.95", "Cu 0.63 18.76 35.15", "Cu 0.63 2.15 35.55", "Cu 0.63 4.60 35.69", "Cu 0.63 7.09 35.73"]}, "run_times": ["search for the boundary's low forms, on the learned potential NEP89 (in LAMMPS) and the learned potential PET-MAD, 4 runs: 1,737 to 2,362 s each on 16 vCPUs (AMD EPYC, Intel Xeon).", "r²SCAN relaxation of the bulk, in our DFT code (1 atoms): 13 s on 16 vCPUs (AMD EPYC).", "r²SCAN relaxation of one form of the boundary, with single points of it and of the perfect crystal, in our DFT code, 5 runs (164 to 171 atoms): 340 to 903 s each on 32 vCPUs (AMD EPYC, Intel Xeon).", "r²SCAN single points of the bicrystal and the perfect crystal, in our DFT code, 3 runs (164 to 171 atoms): 141 to 237 s each on one H100.", "search for the weakest cut, on the learned potential PET-MAD (171 atoms): 219 s on 16 vCPUs (AMD EPYC).", "r²SCAN relaxation and single point of the cleaved cell, in our DFT code, 2 runs (171 atoms): 8,688 to 8,774 s each on 32 vCPUs (AMD EPYC 9755).", "PBEsol relaxation of the bulk, in our DFT code (1 atoms): 12 s on 16 vCPUs (AMD EPYC).", "PBEsol single points of the bicrystal and the perfect crystal, in our DFT code (171 atoms): 112 s on one H100.", "PBEsol single point of the cleaved cell, in our DFT code (171 atoms): 81 s on one H100.", "RPBE relaxation of the bulk, in our DFT code (1 atoms): 13 s on 16 vCPUs (AMD EPYC).", "RPBE single points of the bicrystal and the perfect crystal, in our DFT code (171 atoms): 134 s on one H100.", "RPBE single point of the cleaved cell, in our DFT code (171 atoms): 85 s on one H100.", "search for the perfect crystal's weakest flat cut, on the learned potential PET-MAD (67 atoms): 45 s on 8 vCPUs (Intel Xeon).", "r²SCAN relaxation and single point of the cleaved cell, in our DFT code, 2 runs (67 atoms): 1,914 to 2,602 s each on 16 vCPUs (AMD EPYC 9755, Intel Xeon)."]}